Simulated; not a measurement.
{"formula": "YSc3Mg2", "space_group": "P4/mmm", "property": "altermagnetism and spin splitting", "method": {"name": "r²SCAN", "program": "dft", "known_error": "Its classing of a given order agreed with a second analysis for all 137 antiferromagnets in our tests, so it is as sure as the calculated order and structure."}, "caution": "The crystal's structure or ground state is in some doubt; see the notes after the results.", "values": {"is_altermagnet": false, "largest_spin_moment_within_a_sphere_μB": 0.27}, "structure": {"cell": {"a": 3.54, "c": 12.115}, "sites": [["Y", "1a", 0, 0, 0], ["Sc", "1d", 0.5, 0.5, 0.5], ["Sc", "2h", 0.5, 0.5, 0.1935], ["Mg", "2g", 0, 0, 0.3481]], "relaxed_in": "r²SCAN", "starting_structure": "a calculated one from the Alexandria database"}, "ground_state": {"method": "r²SCAN", "program": "dft", "energy_above_hull_meV_per_atom": 56, "magnetic_order": "antiferromagnetic"}, "notes_on_the_results": {"notes": ["In the calculated order, spins are opposed in half of the Sc1–Sc1 pairs at 3.54 Å and in half of the Sc2–Sc2 pairs at 3.54 Å. An element's sites are numbered as they come in the structure. The real crystal's pattern can be another.", "It isn't an altermagnet, since a translation takes one spin's atoms to the other's, which makes the two spins' bands the same at every k-point. None of the orders that were searched is one.", "The remaining notes are on the crystal's structure and ground state.", "DFT often gives a metal weak moments that the real one lacks, so this one's may not be real.", "In its magnetic order, a distortion strains the crystal by up to 0.6%, which is averaged out in the structure that is given."]}}